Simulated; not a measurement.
{"title": "The resistivity that dilute C adds to ZrAl", "method": "Plane-wave PAW DFT in our DFT code, at 570 eV with a Fermi–Dirac smearing of 0.1 eV. In a small cell of 64 sites, r²SCAN relaxed each defect from one or more shaken starts with no symmetry, and the lowest end was searched for lower electronic and magnetic states in each functional but LAK, which is run without spin, and only where r²SCAN finds no moment. A moment that gains under 0.01 eV is dropped. That form, and up to two within 0.2 eV of it, were then relaxed with their symmetry held in a large cell of 192 sites at the crystal's own lattice, which chose between them. The resistivity is that of a lone defect in the infinite metal, to all orders in the large cell's self-consistent potential (on 3×3×3 k-points), and is averaged over its equivalent sites and orientations. One at.% is one defect for each 100 of the crystal's atoms. At the Zr site and the Al site, a separate search in that small cell began with the guest in holes beside the empty site, or in the place of an unlike neighbour that had moved onto it. A few of its lowest new ends were further starts, and were ranked in the large cell too. One is taken if it's lower by about 0.02 eV or more. At the Zr site and the Al site, a lower form of another sort, with the guest well off that site or a host atom off its own, is given separately, as a pair. Its gain is from the final runs, while the energies of the next lowest ends are the relaxations', so the two can differ. PBEsol, RPBE and LAK take the same structure, scaled to their own volume of the crystal. It's the cold, dilute limit, with no phonons, clusters or Kondo effect, and with no spin–orbit coupling unless that is named.", "our tests": "In our r²SCAN tests on about ten symmetric defects in six good metals, a denser mesh or a smearing of 0.04 eV changed the resistivity by at most 2%, and a cell of half the size by at most 4% (or 5% for one very weak scatterer). On 28 impurities' places, about twice as many fresh starts of the same kinds found nothing lower by more than about 0.01 eV, but other kinds of start often did. The functionals' spread is no bound on the error. Every guest between the sites also had a separate search, which began with it in a host atom's place. That found a lower form for about one in twelve, all in compounds, and their records give that form or tell of it. About half of all the guests between the sites also had a wider search in VASP, which led to a form lower than ours for about 4% of them, so some of the rest probably have one too. Where H, B, C, N, O, F, P, S, Cl or Ar stands for a host atom, it was also searched from farther off that site. That found a lower form or pair at about one site in five, as their records say. Other guests had that search only in a few roomy hosts. About 600 of the searched sites also had a wider search in VASP, which led to a still lower form or pair at about 4% of them, so some of the rest probably have one too.", "lab check": "This method passed its lab check on elemental metals. The main method differed from the measured residual resistivities of 67 solutes and vacancies, in 12 elemental metals, by 30% on average, where our limit for passing is 35%. The 6 vacancies were off by a factor of 1.6 on average (5 too high), and the 12 solutes in cobalt by a factor of 1.6 on average (11 too low). The worst was a magnetic solute, too low by a factor of 4.9 in r²SCAN, but within a quarter in three other functionals. The main method differed from 6 less certain values, among them Ru's only two, by a factor of 2.3 on average. We found no measurement for Rh, Ir or a compound.", "host": {"formula": "ZrAl", "structure": "CrB type", "space group": "Cmcm (63)", "a, b and c in r²SCAN, Å": [3.37, 10.904, 4.275]}, "defects": [{"defect": "C between the sites", "the added resistivity in the dilute limit, in µΩ·cm per at.%, as a mean over directions": {"r²SCAN": 13.0, "PBEsol": 13.0, "RPBE": 13.1, "LAK": 13.5}, "the methods' range, as % of their mean": 4, "that resistivity along each axis, in r²SCAN": {"a": 7.8, "b": 17.6, "c": 13.6}, "that resistivity from the small cell, in r²SCAN": {"relaxed": 13.0}, "the relaxed defect, in r²SCAN": {"nearest atoms' distances from it, Å (and those of their sites in the perfect crystal)": ["2 Al at 2.09 (2.10)", "2 Zr at 2.24 (2.16)", "2 Zr at 2.32 (2.38)"], "largest move of a host atom, Å": 0.08, "swelling of the crystal at a fixed number of sites, Å³, from the stress": 2.8}, "search": {"starts": 7, "of which ended in this form": 6, "next lowest ends, in r²SCAN": [{"eV higher, in the small cell": 1.58, "nearest atoms": {"Al": 4, "Zr": 2}, "shortest distance, Å": 2.12}]}}, {"defect": "C beside a vacancy on the Zr site", "the added resistivity in the dilute limit, in µΩ·cm per at.%, as a mean over directions": {"r²SCAN": 51.4, "PBEsol": 51.8, "RPBE": 51.8, "LAK": 51.5}, "the methods' range, as % of their mean": 1, "that resistivity along each axis, in r²SCAN": {"a": 22.4, "b": 74.0, "c": 57.8}, "that resistivity from the small cell, in r²SCAN": {"relaxed": 50.4, "with the host's atoms left on their sites": 46.3}, "the relaxed defect, in r²SCAN": {"nearest atoms' distances from it, Å (and those of their sites in the perfect crystal)": ["1 Al at 2.04 (2.08)", "1 Al at 2.13 (2.09)", "2 Zr at 2.21 (2.15)", "1 Zr at 2.28 (2.40)"], "largest move of a host atom, Å": 0.25, "distance from the site's middle, Å": 2.4, "swelling of the crystal at a fixed number of sites, Å³, from the stress": -1.7}, "search": {"starts": 7, "of which ended in this form": 2, "next lowest ends, in r²SCAN": [{"eV higher, in the large cell": 0.16, "nearest atoms": {"Al": 2, "Zr": 3}, "shortest distance, Å": 2.05}, {"eV higher, in the small cell": 0.71, "nearest atoms": {"Al": 3, "Zr": 3}, "shortest distance, Å": 2.04}, {"eV higher, in the small cell": 0.72, "nearest atoms": {"Al": 3, "Zr": 3}, "shortest distance, Å": 2.05}]}, "doubts": ["Some of these results are doubtful; see the notes after them."], "notes_on_the_results": {"doubts": ["In r²SCAN it's only metastable, since the same atoms are 0.70 eV lower as a pair: C in a hole 3.8 Å from a vacancy on the Zr site."]}}, {"defect": "C off the middle of the Al site", "the added resistivity in the dilute limit, in µΩ·cm per at.%, as a mean over directions": {"r²SCAN": 46.9, "PBEsol": 47.6, "RPBE": 47.1, "LAK": 45.6}, "the methods' range, as % of their mean": 4, "that resistivity along each axis, in r²SCAN": {"a": 17.9, "b": 66.3, "c": 56.5}, "that resistivity from the small cell, in r²SCAN": {"relaxed": 41.9, "with the host's atoms left on their sites": 12.7}, "the relaxed defect, in r²SCAN": {"nearest atoms' distances from it, Å (and those of their sites in the perfect crystal)": ["1 Zr at 2.28 (2.17)", "4 Zr at 2.37 (2.73)"], "largest move of a host atom, Å": 0.39, "distance from the site's middle, Å": 0.77, "swelling of the crystal at a fixed number of sites, Å³, from the stress": -7.0}, "search": {"starts": 7, "of which ended in this form": 6, "next lowest ends, in r²SCAN": [{"eV higher, in the small cell": 1.33, "nearest atoms": {"Al": 1, "Zr": 5}, "shortest distance, Å": 2.1}]}, "doubts": ["Some of these results are doubtful; see the notes after them."], "notes_on_the_results": {"doubts": ["In r²SCAN it's only metastable, since the same atoms are 0.17 eV lower as a pair: C in a hole 2.2 Å from a vacancy on the Al site. But that pair is the higher in PBEsol."]}}], "lower pairs": [{"defect": "C in a hole 3.8 Å from a vacancy on the Zr site", "the added resistivity in the dilute limit, in µΩ·cm per at.%, as a mean over directions": {"r²SCAN": 50.9, "PBEsol": 50.0, "RPBE": 51.0, "LAK": 52.2}, "the methods' range, as % of their mean": 4, "its energy less that of C beside a vacancy on the Zr site, which has the same atoms, eV": {"r²SCAN": -0.7, "PBEsol": -0.72, "RPBE": -0.62}, "that resistivity along each axis, in r²SCAN": {"a": 23.6, "b": 68.0, "c": 61.1}, "that resistivity from the small cell, in r²SCAN": {"relaxed": 50.3, "with the host's atoms left on their sites": 48.2}, "the relaxed defect, in r²SCAN": {"nearest atoms' distances from it, Å (and those of their sites in the perfect crystal)": ["2 Al at 2.05 (2.11)", "2 Zr at 2.25 (2.16)", "2 Zr at 2.32 (2.37)"], "largest move of a host atom, Å": 0.19, "distance from the site's middle, Å": 3.78, "swelling of the crystal at a fixed number of sites, Å³, from the stress": -2.0}, "search": {"starts": 8, "of which ended in this form": 1, "next lowest ends, in r²SCAN": [{"eV higher, in the large cell": 0.7, "nearest atoms": {"Al": 2, "Zr": 3}, "shortest distance, Å": 2.04}]}}, {"defect": "C in a hole 2.2 Å from a vacancy on the Al site", "the added resistivity in the dilute limit, in µΩ·cm per at.%, as a mean over directions": {"r²SCAN": 36.0, "PBEsol": 38.0, "RPBE": 36.9, "LAK": 35.1}, "the methods' range, as % of their mean": 8, "its energy less that of C off the middle of the Al site, which has the same atoms, eV": {"r²SCAN": -0.17, "PBEsol": 0.01, "RPBE": -0.11}, "that resistivity along each axis, in r²SCAN": {"a": 15.2, "b": 50.1, "c": 42.6}, "that resistivity from the small cell, in r²SCAN": {"relaxed": 35.1, "with the host's atoms left on their sites": 33.6}, "the relaxed defect, in r²SCAN": {"nearest atoms' distances from it, Å (and those of their sites in the perfect crystal)": ["1 Al at 2.10 (2.14)", "2 Zr at 2.19 (2.17)", "1 Zr at 2.26 (2.34)", "1 Zr at 2.31 (2.31)"], "largest move of a host atom, Å": 0.08, "distance from the site's middle, Å": 2.16, "swelling of the crystal at a fixed number of sites, Å³, from the stress": -1.1}, "search": {"starts": 8, "of which ended in this form": 1, "next lowest ends, in r²SCAN": [{"eV higher, in the large cell": 0.17, "nearest atoms": {"Zr": 5}, "shortest distance, Å": 2.28}]}}], "where it sits": {"about": "Each place's energy over the lowest one's, in eV, with any host atom that it replaces returned to the crystal. Vibrations are left out, and this doesn't say how much dissolves. The energies depend on the host's chemical potentials, and are given at the two outer bounds, where one of its own point defects costs nothing. A compound that forms a second phase first can stop an eV or more short of either. A functional is left out if those defects lack it, or if in it they would form by themselves. A place that is lowest at both bounds is lowest at any composition, and otherwise these don't settle it.", "at the bound that is rich in Zr": {"between the sites": {"r²SCAN": 0.0, "PBEsol": 0.0, "RPBE": 0.0}, "beside a vacancy on the Zr site": {"r²SCAN": 4.15, "PBEsol": 4.03, "RPBE": 3.74}, "off the middle of the Al site": {"r²SCAN": 1.56, "PBEsol": 1.58, "RPBE": 1.4}, "in a hole 3.8 Å from a vacancy on the Zr site": {"r²SCAN": 3.45, "PBEsol": 3.31, "RPBE": 3.12}, "in a hole 2.2 Å from a vacancy on the Al site": {"r²SCAN": 1.39, "PBEsol": 1.59, "RPBE": 1.28}}, "at the bound that is rich in Al": {"between the sites": {"r²SCAN": 0.0, "PBEsol": 0.0, "RPBE": 0.0}, "beside a vacancy on the Zr site": {"r²SCAN": 2.81, "PBEsol": 2.89, "RPBE": 2.56}, "off the middle of the Al site": {"r²SCAN": 2.9, "PBEsol": 2.72, "RPBE": 2.58}, "in a hole 3.8 Å from a vacancy on the Zr site": {"r²SCAN": 2.11, "PBEsol": 2.17, "RPBE": 1.94}, "in a hole 2.2 Å from a vacancy on the Al site": {"r²SCAN": 2.73, "PBEsol": 2.73, "RPBE": 2.47}}, "halfway between those": {"between the sites": {"r²SCAN": 0.0, "PBEsol": 0.0, "RPBE": 0.0}, "beside a vacancy on the Zr site": {"r²SCAN": 3.48, "PBEsol": 3.46, "RPBE": 3.15}, "off the middle of the Al site": {"r²SCAN": 2.23, "PBEsol": 2.15, "RPBE": 1.99}, "in a hole 3.8 Å from a vacancy on the Zr site": {"r²SCAN": 2.78, "PBEsol": 2.74, "RPBE": 2.53}, "in a hole 2.2 Å from a vacancy on the Al site": {"r²SCAN": 2.06, "PBEsol": 2.16, "RPBE": 1.88}}}, "series": ["The resistivity of C between the sites in conductors for wiring", "The resistivity of foreign atoms between the sites of ZrAl", "The resistivity of C in place of an atom in conductors for wiring", "The resistivity of foreign atoms on the Zr site of ZrAl", "The resistivity of foreign atoms on the Al site of ZrAl", "The resistivity of C paired with a vacancy or a displaced atom in conductors for wiring"], "structures, in r²SCAN": {"crystal": {"primitive vectors, Å": [[3.3703, 0.0, 0.0], [0.0, 0.0, 4.2747], [1.6852, -5.4522, 0.0]], "atoms, Å": ["Zr 3.3703 -1.7376 3.206", "Zr 1.6852 -3.7146 1.0687", "Al 3.3703 -4.6778 3.206", "Al 1.6852 -0.7744 1.0687"], "supercell, in primitive vectors": [[0, -4, 0], [2, -2, 2], [-4, 2, 2]]}, "C between the sites": {"place in the crystal, Å": [1.685, -3.424, 3.206], "nearest atoms, from there": ["C 0 0 0", "Al 1.694 -1.222 0", "Al -1.694 -1.222 0", "Zr 0 -0.302 2.219", "Zr 0 -0.302 -2.219", "Zr 1.635 1.644 0", "Zr -1.635 1.644 0", "Al 0 2.683 2.173", "Al 0 2.683 -2.173", "Zr 0 -3.804 0", "Al -1.677 -2.802 2.151", "Al -1.677 -2.802 -2.151", "Al 1.677 -2.802 -2.151", "Al 1.677 -2.802 2.151", "Zr 3.394 -0.298 -2.149", "Zr 3.394 -0.298 2.149", "Zr -3.394 -0.298 2.149", "Zr -3.394 -0.298 -2.149", "Al 0 4.178 0", "Al 3.368 2.64 -2.135", "Al 3.368 2.64 2.135", "Al -3.368 2.64 2.135", "Al -3.368 2.64 -2.135", "Al 1.738 -1.263 4.296", "Al 1.738 -1.263 -4.296", "Al -1.738 -1.263 4.296", "Al -1.738 -1.263 -4.296"]}, "C beside a vacancy on the Zr site": {"place in the crystal, Å": [3.37, -1.738, 3.206], "nearest atoms, from there": ["C 1.68 -1.709 0", "Al -1.449 0.914 2.076", "Al -1.449 0.914 -2.076", "Al 1.501 0.963 -2.135", "Al 1.501 0.963 2.135", "Al -0.036 -2.805 0", "Al 1.547 2.507 0", "Al -1.544 2.51 0", "Zr 3.239 -0.044 0", "Zr -3.33 0.016 0", "Zr 1.694 -1.979 -2.19", "Zr 1.694 -1.979 2.19", "Zr -1.739 -2 2.219", "Zr -1.739 -2 -2.219", "Zr 0.006 3.556 -2.227", "Zr 0.006 3.556 2.227", "Zr -0.01 0.003 4.383", "Zr -0.01 0.003 -4.383", "Al -3.34 -2.925 0", "Al 3.425 -2.937 0", "Al 0.011 -4.463 -2.141", "Al 0.011 -4.463 2.141", "Zr -3.32 3.416 2.088", "Zr -3.32 3.416 -2.088"]}, "C off the middle of the Al site": {"place in the crystal, Å": [3.37, -4.678, 3.206], "nearest atoms, from there": ["C 0 0.775 0", "Zr 1.566 0.861 -1.781", "Zr 1.566 0.861 1.781", "Zr -1.566 0.861 1.781", "Zr -1.566 0.861 -1.781", "Al 0 -1.613 -2.146", "Al 0 -1.613 2.146", "Zr -1.705 -2.441 0", "Zr 1.705 -2.441 0", "Zr 0 3.058 0", "Al 3.599 -0.029 0", "Al -3.599 -0.029 0", "Al 0 0.022 4.186", "Al 0 0.022 -4.186", "Al -3.396 -1.544 2.124", "Al -3.396 -1.544 -2.124", "Al 3.396 -1.544 -2.124", "Al 3.396 -1.544 2.124", "Zr 3.443 2.941 0", "Zr -3.443 2.941 0", "Al 1.743 3.876 -2.118", "Al 1.743 3.876 2.118", "Al -1.743 3.876 2.118", "Al -1.743 3.876 -2.118", "Zr 0 -4.486 -2.133", "Zr 0 -4.486 2.133"]}, "C in a hole 3.8 Å from a vacancy on the Zr site": {"place of the site that lost its atom, Å": [3.37, -1.738, 3.206], "nearest atoms, from there": ["Al 1.502 0.929 -2.1", "Al 1.502 0.929 2.1", "Al -1.502 0.929 2.1", "Al -1.502 0.929 -2.1", "Al 0 -2.939 0", "Al -1.622 2.528 0", "Al 1.622 2.528 0", "Zr 3.355 0.033 0", "Zr -3.355 0.033 0", "Zr 1.689 -1.987 -2.163", "Zr 1.689 -1.987 2.163", "Zr -1.689 -1.987 2.163", "Zr -1.689 -1.987 -2.163", "C 0 3.779 0", "Zr 0 3.526 -2.241", "Zr 0 3.526 2.241", "Zr 0 0.007 4.367", "Zr 0 0.007 -4.367", "Al 3.333 -2.927 0", "Al -3.333 -2.927 0", "Al 0 -4.483 -2.136", "Al 0 -4.483 2.136", "Al 0 -2.936 4.28", "Al 0 -2.936 -4.28", "Zr -1.632 5.428 0", "Zr 1.632 5.428 0"]}, "C in a hole 2.2 Å from a vacancy on the Al site": {"place of the site that lost its atom, Å": [3.37, -4.678, 3.206], "nearest atoms, from there": ["C -1.7 1.338 0", "Al 0.05 -1.538 -2.14", "Al 0.05 -1.538 2.14", "Zr -1.642 0.919 2.153", "Zr -1.642 0.919 -2.153", "Zr 1.689 0.944 -2.111", "Zr 1.689 0.944 2.111", "Zr -0.057 2.887 0", "Zr -1.637 -2.477 0", "Zr 1.684 -2.49 0", "Al -3.369 0.066 0", "Al 3.436 -0.009 0", "Al -3.35 -1.539 2.135", "Al -3.35 -1.539 -2.135", "Al 3.362 -1.552 -2.134", "Al 3.362 -1.552 2.134", "Al 0.06 -0.017 4.284", "Al 0.06 -0.017 -4.284", "Zr 3.33 2.908 0", "Zr -3.364 2.94 0", "Al 1.661 3.887 -2.136", "Al 1.661 3.887 2.136", "Al -1.684 3.935 2.169", "Al -1.684 3.935 -2.169", "Zr -0.002 -4.478 -2.136", "Zr -0.002 -4.478 2.136"]}}, "run_times": ["r²SCAN relaxation of the perfect crystal in our DFT code (4 atoms): 30 s on 8 vCPUs (AMD EPYC).", "r²SCAN relaxations from several starts, without symmetry, in our DFT code, 5 runs (64 to 65 atoms): 937 to 2,206 s each on 16 vCPUs (Intel Xeon, Intel Xeon 6975P-C).", "r²SCAN search for lower electronic states in our DFT code, 5 runs (64 to 65 atoms): 328 to 964 s each on 16 vCPUs (AMD EPYC, Intel Xeon, Intel Xeon 6975P-C).", "PBEsol stresses of the perfect crystal, for its volume, in our DFT code (4 atoms): 72 s on 8 vCPUs (AMD EPYC).", "PBEsol search for lower electronic states in our DFT code, 5 runs (64 to 65 atoms): 143 to 478 s each on 16 vCPUs (AMD EPYC, AMD EPYC 9R45, Intel Xeon).", "RPBE stresses of the perfect crystal, for its volume, in our DFT code (4 atoms): 73 s on 8 vCPUs (AMD EPYC).", "RPBE search for lower electronic states in our DFT code, 5 runs (64 to 65 atoms): 121 to 454 s each on 16 vCPUs (AMD EPYC, AMD EPYC 9755, AMD EPYC 9R45, Intel Xeon).", "r²SCAN relaxation in our DFT code, 6 runs (192 to 193 atoms): 271 to 1,267 s each on 16 vCPUs (AMD EPYC 9R45, Intel Xeon, Intel Xeon Platinum 8488C).", "r²SCAN residual resistivity in our DFT code, 14 runs (64 to 193 atoms): 72 to 771 s each on 16 vCPUs (AMD EPYC, Intel Xeon, Intel Xeon 6975P-C).", "PBEsol residual resistivity in our DFT code, 5 runs (192 to 193 atoms): 300 to 463 s each on 16 vCPUs (AMD EPYC, Intel Xeon 6975P-C).", "RPBE residual resistivity in our DFT code, 5 runs (192 to 193 atoms): 302 to 918 s each on 16 vCPUs (AMD EPYC, Intel Xeon, Intel Xeon 6975P-C, Intel Xeon Platinum 8259CL).", "LAK stresses of the perfect crystal, for its volume, in our DFT code (4 atoms): 68 s on 8 vCPUs (AMD EPYC).", "LAK residual resistivity in our DFT code, 3 runs (192 to 193 atoms): 358 to 375 s each on 16 vCPUs (AMD EPYC).", "r²SCAN single point on the perfect supercell in our DFT code, 2 runs (64 to 192 atoms): 23 to 115 s each on 16 vCPUs (AMD EPYC, AMD EPYC 9755).", "PBEsol single point on the perfect supercell in our DFT code (192 atoms): 64 s on 16 vCPUs (AMD EPYC).", "RPBE single point on the perfect supercell in our DFT code (192 atoms): 36 s on 16 vCPUs (AMD EPYC).", "r²SCAN stresses of the perfect crystal, for its volume, in our DFT code (4 atoms): 65 s on 8 vCPUs (AMD EPYC).", "LAK residual resistivity in our DFT code, in which at least one calculation stopped for want of memory, 2 runs: 343 to 429 s each on 16 vCPUs (AMD EPYC, Intel Xeon).", "LAK residual resistivity in our DFT code, 2 runs (192 atoms): 32 to 34 s each on one H100."]}